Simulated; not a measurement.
{"formula": "C12H6Li2O4", "space_group": "P2_1/c", "property": "surface energy and band edges", "of": {"face": "(0 0 1)", "termination": "H, with O at 0.14 Å beneath it as cut"}, "method": {"name": "r²SCAN+rVV10 on a slab, with HSE06 for the band edges that are marked so", "program": "dft", "known_error": "In our tests on ten faces, ionisation energies were on average 0.4 eV off in HSE06 and 0.8 in r²SCAN, and up to 1.1 and 1.7 too low (MgO), and seven faces' affinities 0.3 and 0.4 eV off on average, and up to 0.9 and 1.2; the surface energy is untested."}, "notes": ["The cut breaks 3.7 Li–O (1.95 Å) bonds per nm², for the two new faces together.", "The slab is bare and stoichiometric. A learned potential (PET-OMat) chose its cut and starting positions, from which r²SCAN+rVV10 relaxed it, with its middle held. A reconstruction may have been missed.", "The remaining notes are on the crystal's structure and ground state.", "The gap in r²SCAN+rVV10 is typically 20 to 30% too narrow, by our tests."], "caution": "The crystal's structure or ground state is in some doubt; see the notes after the results.", "structure": {"cell": {"a": 10.192, "b": 5.347, "c": 8.355, "beta": 100.76}, "sites": [["Li", "4e", 0.014, 0.1144, 0.147], ["H", "4e", 0.2732, 0.1774, 0.208], ["H", "4e", 0.2979, 0.6449, 0.4416], ["H", "4e", 0.497, 0.0545, 0.1673], ["C", "4e", 0.1401, 0.611, 0.1127], ["C", "4e", 0.2713, 0.5258, 0.0759], ["C", "4e", 0.3281, 0.2032, 0.6391], ["C", "4e", 0.3415, 0.6792, 0.9892], ["C", "4e", 0.4533, 0.2288, 0.1177], ["C", "4e", 0.4711, 0.6146, 0.9668], ["O", "4e", 0.0776, 0.0351, 0.6913], ["O", "4e", 0.1005, 0.6716, 0.5683]], "relaxed_in": "r²SCAN+rVV10", "starting_structure": "a measured one from the Crystallography Open Database", "slab": {"atoms": 144, "thickness_A": 24.6, "surface_cell": {"a": 5.35, "b": 10.19, "gamma": 90.0}}}, "values": {"surface_energy_J_per_m2": 0.26, "ionisation_energy_eV": 5.89, "electron_affinity_eV": 3.25, "ionisation_energy_hse06_eV": 6.21, "electron_affinity_hse06_eV": 2.94, "gap_at_face_eV": 2.64, "tensile_surface_stress_averaged_over_directions_N_per_m": 0.0, "outer_atoms_move_out_from_slab_middle_A": {"H": 0.29}}, "ground_state": {"method": "r²SCAN+rVV10", "program": "dft", "energy_above_hull_meV_per_atom": 140, "magnetic_order": "none"}, "notes_on_the_results": {"notes": ["The remaining notes are on the crystal's structure and ground state.", "Its volume ends 5% smaller than in the measured structure from which it began."]}, "run_times": {"this_property": ["The learned potential PET-OMat, first guess at the structure, which DFT may not use (48 atoms): 19 s on 4 vCPUs (Intel Xeon).", "The learned potential PET-OMat, screening and relaxations of candidate slabs, 5 runs: from 8 s (at most 128 atoms) to 12 min (at most 200 atoms, 9 faces) on 16 vCPUs, summing to 29 min.", "r²SCAN+rVV10 relaxation in a fixed cell, 6 runs (cell with vacuum): from 16 s (96 atoms, 6 k-points, 8 steps) to 5.9 min (240 atoms, 4 k-points, 16 steps) on 16 vCPUs, summing to 12 min.", "r²SCAN+rVV10 single point, 12 runs: from 4 s (48 atoms, 28 k-points) to 64 s (144 atoms, 8 k-points, cell with vacuum) on 16 vCPUs, summing to 6.1 min.", "r²SCAN+rVV10 single point with band energies, 5 runs: from 3 s (48 atoms, 18 k-points, bands at 1 k-point) to 3.5 min (240 atoms, 6 k-points, bands at 14 k-points, cell with vacuum) on 16 vCPUs, summing to 8.2 min.", "HSE06 single point with band energies (48 atoms, 30 k-points, bands at 3 k-points): 18 s on 16 vCPUs (AMD EPYC).", "HSE06 single point, 3 runs (cell with vacuum): from 2.2 min (96 atoms, 6 k-points) to 4.9 min (144 atoms, 3 k-points) on 16 vCPUs (Intel Xeon), summing to 11 min.", "Together these used 18 vCPU-hours.", "These runs were for 3 cuts of its faces together."]}}